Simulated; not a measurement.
{"formula": "MgFe4(PO4)4", "space_group": "P1", "property": "orbital make-up of the electronic states", "method": {"name": "r²SCAN+U (U = 2.5 eV on Fe), with Löwdin's projections of the states", "program": "our DFT code", "known_error": "In our tests on eleven compounds of Cr to Ni, VASP's U, which acts on other orbitals than our DFT code's, gave the d states 1 to 9 points more of the valence edge, in one made the lowest empty state another band's, and moved the d states' centre up by up to 0.4 eV and the anion's p down by up to 0.6 in the five where those were compared, while another choice of orbitals often changes a share by 10 to 60% of itself."}, "notes": ["Our DFT code projects the states on free atoms' orbitals, made orthogonal by Löwdin's method, and our own script averages over energy, so counts and shares are approximate.", "A shell's centre is the mean energy of the middle 80% of its filled states, over all its element's atoms, and its marks are the means around their 10% and 90% points. Its count includes its share of the bonds, so a formally empty shell has one too.", "What a shell has below the lowest energy that is counted, as in the 2s bands of N, O and F, is left out, so its count can be short.", "Energies are from the valence-band top, and states are counted down to −12 eV. A shell may have gaps between its marks, so its centre is a mean and needn't be a level. Weight in a distant band can pull a mark far out, and the centre too.", "The U lowers the filled states of the shell that it acts on and raises the empty ones, so these figures depend on its size.", "The shares of the highest filled and the lowest empty state are means over any states that are degenerate with them. Those within 0.3 eV can differ, since a flatter band nearby can outweigh that state.", "The rest of the states lies in shells that aren't named, such as most elements' outer s, or in no orbital, as between the atoms. Most metals' empty p shells aren't projected on, so their neighbours' counts and shares take in part of that weight.", "The remaining notes are on the crystal's structure and ground state.", "In our tests on oxides, the gap in r²SCAN with a U missed measured ones by 0.5 eV on average, and was about as often too wide as too narrow.", "r²SCAN+U can choose the wrong magnetic order, or give one to a crystal that really has none."], "caution": "The crystal's structure or ground state is in some doubt; see the notes after the results.", "values": {"filled_shells": {"Fe 3d": {"electrons_per_atom": 5.9, "centre_eV": -5.06, "lower_mark_eV": -8.5, "upper_mark_eV": -1.2}, "P 3p": {"electrons_per_atom": 1.0, "centre_eV": -6.58, "lower_mark_eV": -8.3, "upper_mark_eV": -3.9}, "O 2p": {"electrons_per_atom": 5.1, "centre_eV": -4.44, "lower_mark_eV": -8.1, "upper_mark_eV": -2.0}}, "shares_within_0.3_eV_of_the_valence_band_top_percent": {"Fe 3d": 91, "O 2p": 6, "the rest": 2}, "shares_within_0.3_eV_of_the_conduction_band_bottom_percent": {"Fe 3d": 86, "O 2p": 11, "P 3p": 1, "the rest": 2}, "shares_of_the_highest_filled_state_percent": {"Fe 3d": 91, "O 2p": 6, "the rest": 2}, "shares_of_the_lowest_empty_state_percent": {"Fe 3d": 87, "O 2p": 11, "P 3p": 1, "the rest": 1}}, "structure": {"cell": {"a": 5.168, "b": 8.398, "c": 9.024, "alpha": 88.54, "beta": 86.82, "gamma": 73.25}, "sites": [["Mg", "1a", 0.0028, -0.0022, 0.0015], ["Fe", "1a", 0.0138, 0.6041, 0.8206], ["Fe", "1a", 0.4939, 0.6825, 0.3313], ["Fe", "1a", 0.5425, 0.2407, 0.8545], ["Fe", "1a", 0.8989, 0.0934, 0.3802], ["P", "1a", 0.0469, 0.6963, 0.4932], ["P", "1a", 0.0799, 0.2228, 0.6957], ["P", "1a", 0.436, 0.6202, 0.9959], ["P", "1a", 0.4613, 0.0435, 0.1842], ["O", "1a", 0.0064, 0.7475, 0.6579], ["O", "1a", 0.1088, 0.8415, 0.3977], ["O", "1a", 0.1507, 0.0892, 0.1685], ["O", "1a", 0.1726, 0.7607, 0.97], ["O", "1a", 0.3098, 0.557, 0.4646], ["O", "1a", 0.3771, 0.4793, 0.9027], ["O", "1a", 0.3862, 0.1541, 0.6995], ["O", "1a", 0.4713, 0.5604, 0.1553], ["O", "1a", 0.5365, 0.1387, 0.3075], ["O", "1a", 0.571, 0.8557, 0.2105], ["O", "1a", 0.6019, 0.0784, 0.0346], ["O", "1a", 0.6806, 0.6673, 0.9296], ["O", "1a", 0.7992, 0.652, 0.4458], ["O", "1a", 0.9505, 0.1386, 0.8249], ["O", "1a", 0.9714, 0.1981, 0.5498], ["O", "1a", 0.9872, 0.4106, 0.7337]], "relaxed_in": "r²SCAN+U (U = 2.5 eV on Fe)", "starting_structure": "a calculated one from the Materials Project"}, "ground_state": {"method": "r²SCAN+U", "program": "our DFT code", "energy_above_hull_meV_per_atom": 96, "magnetic_order": "antiferromagnetic"}, "notes_on_the_results": {"notes": ["The remaining notes are on the crystal's structure and ground state.", "The electrons with a U may settle in several states, and this is the lowest that a search found in this cell."]}, "run_times": {"this_property": ["Our DFT code, r²SCAN+U single point with density of states (50 atoms, 3×3×3 k-mesh, 252-point k-mesh for the density of states, spin-polarised): 25 min on 16 vCPUs (Intel Xeon)."]}}